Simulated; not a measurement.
{"formula": "SrCa2HgF8", "space_group": "Pmmm", "property": "effective masses", "method": {"name": "r²SCAN without spin–orbit coupling or phonons, as the bare bands' conductivity masses, averaged over each edge's carriers at 300 K", "program": "The DFT code and BoltzTraP2 26.3.1", "known_error": "We have no test on bands as narrow as its holes', whose masses depend strongly on the functional, and whose real carriers often hop as small polarons, while in our tests the electrons' masses of 12 semiconductors were 8% off HSE06's."}, "notes": ["A carrier's mass is the harmonic mean over directions.", "The distance to the next band is the least at one k-point, among the states within 0.1 eV of the edge.", "Spin–orbit coupling on its heavy atoms can change the masses markedly.", "Values are capped at 50 mₑ. A heavier mass is only rough, and the interpolation's noise can make it far too light.", "The remaining notes are on the crystal's structure and ground state.", "The gap of a halide in r²SCAN is typically 25 to 35% too narrow, by our tests.", "With spin–orbit coupling a gap in r²SCAN is usually too narrow, so it needn't be nearer the real one than the gap without."], "values": {"electron_mass_mₑ": 0.9, "electron_masses_by_direction_mₑ": {"along a": 0.77, "along b": 0.77, "along c": 1.3}, "electron_density_of_states_mass_mₑ": 0.89, "effective_density_of_conduction_states_at_300_K_per_cm3": 2.1e+19, "conduction_bottom_at": "Γ", "distance_to_the_next_conduction_band_eV": 3.9, "hole_mass_mₑ": 4.3, "hole_masses_by_direction_mₑ": {"along a": 2.4, "along b": 3.7, "along c": "over 50"}, "hole_density_of_states_mass_mₑ": 6.2, "effective_density_of_valence_states_at_300_K_per_cm3": 3.9e+20, "valence_top_at": "Γ", "distance_to_the_next_valence_band_eV": 0.02}, "structure": {"cell": {"a": 3.93, "b": 5.586, "c": 7.826}, "sites": [["Sr", "1a", 0, 0, 0], ["Ca", "2t", 0.5, 0.5, 0.2541], ["Hg", "1c", 0, 0, 0.5], ["F", "2o", 0.5, 0.2642, 0], ["F", "2p", 0.5, 0.2547, 0.5], ["F", "4u", 0, 0.2601, 0.256]], "relaxed_in": "r²SCAN", "starting_structure": "a calculated one from the Alexandria database"}, "ground_state": {"method": "r²SCAN", "program": "dft", "energy_above_hull_meV_per_atom": 10, "magnetic_order": "none"}, "notes_on_the_results": {"notes": ["Holes, whose edge lies at Γ: 2.39 mₑ along a, 3.67 along b and 150 along c, with a harmonic mean of 4.30. Their density-of-states mass, with all bands and valleys, is 6.21 mₑ. At the edge's own wavevector, the next band lies 0.10 eV lower. Among the states within 0.1 eV of the edge, that vertical distance falls to about 0.02 eV."]}, "run_times": {"this_property": ["r²SCAN single point with band energies (12 atoms, 48 k-points, bands at 69 k-points): 15 s on 4 vCPUs (AMD EPYC).", "r²SCAN single point with band energies, 4 runs (12 atoms, 48 k-points): from 6 s (bands at 137 k-points) to 12 s (bands at 275 k-points) on 16 vCPUs, summing to 34 s.", "BoltzTraP2, band interpolation and Boltzmann transport (12 atoms, 4 bands, 457 irreducible k-points): 6 s on 4 vCPUs (AMD EPYC).", "Together these used 10 vCPU-minutes."]}}